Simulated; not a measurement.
{"formula": "Ga8SbAs7", "space_group": "F-43m", "property": "point defect", "of": {"defect": "Mg on Ga's site", "site": ["Ga", "16e", 0.6247, 0.6247, 0.6247]}, "method": {"name": "HSE06 supercell at one k-point, with the atoms relaxed from where r²SCAN left them after a search in PBEsol, and corrected for its size, with r²SCAN's changes of energy in a larger supercell of 128 atoms", "program": "VASP 6.6.1, with our DFT code for the band gap and the permittivities, and pydefect 0.10.1 for the correction", "known_error": "Only two deep acceptors' levels were checked, which were 0.06 and 0.13 eV deeper than measured; those tests had no larger supercell and no relaxation in the hybrid."}, "notes": ["Only the nearest neighbours are listed, so longer bonds may be left out. An element's sites are numbered in the order in which the structure lists them.", "A shallow level's depth isn't the hybrid's own, since the model takes its mass and permittivity from the study in r²SCAN.", "The remaining notes are on the crystal's structure and ground state.", "With spin–orbit coupling a gap in r²SCAN is usually too narrow, so it needn't be nearer the real one than the gap without."], "caution": "Some of these results are doubtful; see the notes after them.", "values": {"host_band_gap_eV": 0.91, "stable_charges": [0, -1], "transition_levels": [{"charges": "0/-1", "above_valence_band_eV": 0.03, "below_conduction_band_eV": 0.88, "kind": "shallow acceptor"}]}, "structure": {"cell": {"a": 11.455}, "sites": [["Ga", "16e", 0.1295, 0.1295, 0.1295], ["Ga", "16e", 0.6247, 0.6247, 0.6247], ["Sb", "4a", 0, 0, 0], ["As", "4b", 0.5, 0.5, 0.5], ["As", "24g", 0.0001, 0.25, 0.25]], "relaxed_in": "r²SCAN", "starting_structure": "an ordered model of a disordered alloy, made by putting other elements into a structure from the Materials Project or the Crystallography Open Database and relaxing it with the learned potential PET-OMat"}, "ground_state": {"method": "r²SCAN", "program": "our DFT code", "energy_above_hull_meV_per_atom": 18, "magnetic_order": "none"}, "notes_on_the_results": {"notes": ["Charges from +1 to −1 were calculated, in a supercell of 64 atoms whose images lie 11.5 Å apart. There, at one mean-value k-point, away from Γ, VASP relaxed 16 defect structures with PBEsol, and then, with r²SCAN, the best at each charge that the defect held. A relaxation stops, often at its first step in the second functional, once it is predicted to gain under 4 meV more in the first or 8 meV in the second, and that gain is counted. One that runs out of steps may have up to 50 meV left. The size correction (after Kumagai and Oba) uses a static permittivity of 13.2, from our DFT code's perturbation theory with r²SCAN. That functional gives this crystal a direct gap of only 0.55 eV, so the permittivity is a rough one, from a coarse k-mesh that avoids the points of high symmetry. Each of two sites of Ga had its own search through the charges. The numbers here are for the site Ga2, on which the defect costs least in r²SCAN, to within 0.05 eV, at a charge of −1.", "VASP then relaxed the perfect cell and two of the defect's structures in HSE06, on the same lattice. The perfect cell's atoms hardly moved. The valence-band top is the perfect cell's highest level, moved by r²SCAN's step from its k-point to the true top, and the gap of 0.9 eV is HSE06's by our DFT code. These values leave out spin–orbit coupling, which narrows the ground state's gap by 0.14 eV.", "With r²SCAN, VASP also relaxed the states that are stable or nearly so in a larger supercell, of 128 atoms whose images lie 16.2 Å apart, and corrected them likewise. That changed their energies by +0.01 eV at −1. HSE06 wasn't run in that cell, and its energies at those charges are given the same changes.", "As the Fermi level rises through the gap, the defect's charge goes from 0 to −1. (0/−1) is shallow: no deeper state of its hole was found, and a hydrogen-like model with a calculated band mass of 0.39 free-electron masses binds it by roughly 0.03 eV. No positive state was found to be stable in the gap.", "Counting from the valence-band top, the study from r²SCAN's energies, in the same gap, has (0/−1) shallow, about 0.03 eV from the valence-band top by a hydrogen-like model.", "At a charge of −1, it has 4 As at 2.55 Å, where Ga had 4 As at 2.48 Å.", "In HSE06 some of the charge is in a band at a charge of 0, so that state is left out.", "The defect's own relaxation in HSE06 gained 0.00 eV at −1.", "The levels on the other site are only for information, and are from r²SCAN's energies in the first supercell, counted from HSE06's valence-band top. On Ga1 it costs 0.42 eV more in mid-gap, and has (0/−1) shallow, about 0.03 eV from the valence-band top by a hydrogen-like model.", "These further numbers aren't settled. A state at a charge of 0 isn't counted, since some of the charge is in a band. If it is counted, then by HSE06's own states, at 0 and −1, (0/−1) lies 0.04 eV above the valence-band top. The energy of so spread a hole depends on the cell. At its one k-point, the perfect crystal's highest filled level lies 0.21 eV below the valence-band top, and the hole gains up to 0.09 eV by exchange with itself.", "The remaining notes are on the crystal's structure and ground state.", "Without spin–orbit coupling, a narrow gap in r²SCAN of a compound of Sb, Te, Hg or Tl can be too wide as well as too narrow."]}, "run_times": {"this_property": ["Our DFT code, r²SCAN single point (16 atoms, 3×3×3 k-mesh): 9 s on 4 vCPUs (Intel Xeon Platinum 8488C).", "Our DFT code, HSE06 single point (16 atoms, 4×4×4 k-mesh): 40 s on 16 vCPUs (AMD EPYC).", "Our DFT code, r²SCAN single point with band energies (16 atoms, 4×4×4 k-mesh, bands at 4 k-points): 15 s on 4 vCPUs (Intel Xeon 6975P-C).", "Our DFT code, r²SCAN DFPT permittivity and Born charges with their ground state (16 atoms, 3×3×3 k-mesh): 7.4 min on 4 vCPUs (Intel Xeon Platinum 8175M).", "Our DFT code, r²SCAN DFPT Γ-point phonons with their ground state (16 atoms, 3×3×3 k-mesh): 15 min on 16 vCPUs (AMD EPYC).", "pydefect, finite-size charge corrections, 16 runs: 2 to 3 s each on 4 vCPUs (AMD EPYC), summing to 33 s.", "Its runs, timed or not, include those on the perfect crystal, and the semilocal search for the defect's structures."]}}